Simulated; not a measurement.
{"series": "Scattering at Cr3Si(100), ending in Cr and Si, with one point defect in a cell", "what_changes": "the defect", "about": "These values are gathered from the members' own records, and the series may have further members that aren't given here. A pair of members is compared in the methods that have both. The methods disagree on it if two put it in opposite orders, each by more than any stated margin, and it's otherwise too close to tell if one is within that margin. Signs are counted likewise. A percentage is null where the mean size is within the margin. Agreement between methods doesn't show that they're right.", "quantities": [{"quantity": "drift_lost", "methods_and_checks": ["Plane-wave PAW DFT in the DFT code gave the probabilities with which the face reflects each Bloch state at the Fermi level of a half-infinite crystal into each other one. Boltzmann's equation then gave what that costs a current along the face, with the crystal's own band velocities and one mean free path for all states. Nothing is fitted. Structures were relaxed in r²SCAN (with rVV10 under a sheet), in cells about 1 nm wide, but for steps and ordered layers. A learned potential first relaxed any defects and roughness, and annealed or melted any cover that was laid at random, which may have ordered. All methods share those structures. Faces and their endings were chosen by their geometry, and not by their energies. drift_lost is 0 for a face that keeps every electron's velocity along it, and 1 for a diffuse one, and it passes 1 where electrons are turned back. One minus it is the specularity that gives a thick film the same resistivity under Fuchs' boundary condition on this crystal's own Fermi surface. That isn't the one that the free-electron formula would fit, nor the share that keeps its wavevector. The added resistivity times the thickness is for one such face on a film that is much thicker than the mean free path, and doesn't depend on that path. Both are means over the current's directions in the face, unless one is named. A point defect's cross-section is the rise in drift_lost over the flat bare face's, times the area for each defect. The atoms are frozen. Left out are roughness on scales beyond the cell, any conduction by surface states or by a covering layer itself, collisions while an electron lingers at the face, and a thin film's own quantised bands. This method missed its lab check. The main method differed from 14 measured rises in resistivity of thin single-crystal films, of 6 elemental metals, by a factor of 1.8 on average (all too low), with a guessed roughness or cover and the other face diffuse. In the one magnet it was over fourfold too low. It differed from 12 measured effects of covering or roughening a face by a factor of 2.0 on average, and on differences between one metal's covers did hardly better than predicting none. Nearly all of those measurements are from one laboratory. No compound has a firm check. Earlier calculations of scattering at faces missed too. For adsorbates in eight small cells, a cutoff of 570 eV, a thicker slab and a denser self-consistent mesh each moved drift_lost by at most 1.5%, four times the summed k-points by at most 3% (but one bare face's by 7%), and a deeper and finer relaxation by at most 6%. Cells 1.5 times as wide moved it by at most 3% for four rough faces and by +13% for an oxidised one, and raised four lone adsorbates' cross-sections by 0 to 23%. A smearing of 0.2 eV can itself change a face's reflections. Quantum wave packets, in tight-binding models fitted to DFT, were run on wide unrelaxed films 4 to 10 nm thick, with a lifetime of 15 fs. Their rise over the bulk's resistivity was the following multiple of this model's for the same finite film: 1.07 to 1.4 for rough Cu(111) and Cu(100), 1.4 to 1.6 for rough Rh(111), 1.6 to 2.4 for rough Mo(100), 0.8 to 0.9 for flat Cu(111), 1.2 to 1.3 for flat Rh(111), and 1.6 to 1.9 for flat Mo(100). On flat Cu(100) they gave a rise of 2 to 4%, where this model gives under 0.5%."], "members": [{"member": "flat and bare"}, {"member": "one adsorbed C in the cell"}, {"member": "one adsorbed Cl in the cell"}, {"member": "one adsorbed F in the cell"}, {"member": "one adsorbed H in the cell"}, {"member": "one adsorbed N in the cell"}, {"member": "one adsorbed O in the cell"}]}]}